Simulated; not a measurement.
{"formula": "N2TeS2", "space_group": "C2/m", "property": "electronic permittivity and Born charges", "method": {"name": "HSE06 perturbation theory, with the ions held, on the structure from r²SCAN+rVV10", "program": "dft", "known_error": "In our tests of HSE06 on 19 crystals without moments, the electronic permittivity was typically 2% from the measured one, and at worst 35% too low."}, "notes": ["The indices and the reflectance, at normal incidence, hold well below the gap and above the vibrations, and the polarisability is by Clausius and Mossotti's relation. A single permittivity is a mean over directions, and the single index and the reflectance follow from the mean electronic permittivity. The principal indices are listed lowest first, and the birefringence is their spread.", "Tensors have x along a and y in the plane of a and b, and a Born tensor is that of the atom at its site's listed position, with a row for each direction of the field.", "The structure's stability wasn't tested in HSE06.", "The values leave out spin–orbit coupling.", "The remaining notes are on the crystal's structure and ground state.", "Without spin–orbit coupling, a narrow gap in r²SCAN+rVV10 of a compound of Sb, Te, Hg or Tl can be too wide as well as too narrow."], "caution": "Some of these results are doubtful; see the notes after them.", "structure": {"cell": {"a": 6.567, "b": 3.785, "c": 10.066, "beta": 109.91}, "sites": [["N", "4i", 0.4575, 0, 0.5382], ["Te", "2a", 0, 0, 0], ["S", "4i", 0.248, 0, 0.8368]], "relaxed_in": "r²SCAN+rVV10", "starting_structure": "a calculated one from the Alexandria database"}, "values": {"electronic_permittivity": 8.55, "refractive_index": 2.92, "principal_refractive_indices": [1.707, 3.372, 3.373], "birefringence": 1.666, "reflectance_below_the_gap": 0.241, "electronic_polarisability_Å3_per_formula_unit": 20.1, "electronic_permittivity_tensor": [[11.4, 0, -0.04], [0, 11.4, 0], [-0.04, 0, 2.91]], "born_charges_e": [{"site": "N", "mean": -0.03, "tensor": [[-0.04, 0, 0.02], [0, -0.03, 0], [0.02, 0, -0.02]]}, {"site": "Te", "mean": 6.8, "tensor": [[9.84, 0, 0.01], [0, 9.83, 0], [0.03, 0, 0.73]]}, {"site": "S", "mean": -3.37, "tensor": [[-4.88, 0, -0.03], [0, -4.89, 0], [-0.03, 0, -0.34]]}]}, "ground_state": {"method": "r²SCAN+rVV10", "program": "dft", "energy_above_hull_meV_per_atom": 68, "magnetic_order": "none"}, "notes_on_the_results": {"notes": ["Those differ slightly, which adds to the error of any difference between the runs, and can by itself fail a check.", "The field's first k-mesh was too coarse, so HSE06's response is from a finer one.", "Light that passes straight through the layers has indices of 3.372 and 3.373, which differ by 0.001.", "Where the gap without exact exchange is narrow or closed, as it is here, HSE06's electronic permittivity can be far off."]}, "run_times": {"this_property": ["HSE06 single point (5 atoms, 72 k-points): 11 s on 16 vCPUs (Intel Xeon).", "HSE06 DFPT permittivity and Born charges with their ground state (5 atoms, 72 k-points): 26 min on 16 vCPUs (Intel Xeon).", "r²SCAN DFPT permittivity and Born charges with their ground state (5 atoms, 72 k-points): 58 s on 4 vCPUs (Intel Xeon).", "r²SCAN DFPT permittivity and Born charges with their ground state (5 atoms, 192 k-points, further k-points of its own for the field's response): 32 s on 16 vCPUs (Intel Xeon).", "HSE06 DFPT permittivity and Born charges with their ground state (5 atoms, 300 k-points, further k-points of its own for the field's response): 55 s on 32 vCPUs (AMD EPYC).", "Together these used 7.6 vCPU-hours."]}}